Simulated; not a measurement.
{"formula": "Ta3NiRu2", "space_group": "Cmmm", "property": "plasma frequency and Fermi velocity", "method": {"name": "r²SCAN", "program": "The DFT code and BoltzTraP2 26.3.1", "known_error": "In our tests on 28 metals, its plasma frequencies missed the measured ones by 13% in the median and were mostly too high, most of all in the magnets Fe and FeSn, at 1.7 and 2.6 times the measured."}, "notes": ["BoltzTraP2 interpolated the bands from 3531 irreducible k-points. The sums over the Fermi surface are at 300 K, without spin–orbit coupling. The plasma frequency is Drude's, unscreened. All electrons are taken to have one mean free path λ, which isn't calculated. Correlations that make electrons heavier are left out."], "structure": {"cell": {"a": 4.325, "b": 13.262, "c": 6.374}, "sites": [["Ta", "4k", 0, 0, 0.2568], ["Ta", "8n", 0, 0.3245, 0.2345], ["Ni", "4i", 0, 0.1403, 0], ["Ru", "2b", 0.5, 0, 0], ["Ru", "2c", 0.5, 0, 0.5], ["Ru", "4j", 0, 0.1671, 0.5]], "relaxed_in": "r²SCAN", "starting_structure": "a calculated one from the Alexandria database"}, "values": {"plasma_frequency_eV": 2.85, "rms_fermi_velocity_1e5_m_per_s": 3.0, "resistivity_times_mean_free_path_1e-16_ohm_m2": 20.0, "lowest_plasma_frequency_eV": 2.1, "highest_plasma_frequency_eV": 3.43, "resistivity_times_mean_free_path_along_best_axis_1e-16_ohm_m2": 14.2, "resistivity_times_mean_free_path_along_worst_axis_1e-16_ohm_m2": 35.4}, "ground_state": {"method": "r²SCAN", "program": "dft", "energy_above_hull_meV_per_atom": 88, "magnetic_order": "none"}, "notes_on_the_results": {"notes": ["The plasma frequency is 3.43 eV along a, 2.88 along c and 2.10 along b, with a root mean square of 2.85. On their own k-mesh, these sums have 0.53 states per eV and atom at the Fermi level.", "The resistivity times λ is 14.2 × 10⁻¹⁶ Ω m² along a, 19.4 along c and 35.4 along b, with a harmonic mean of 20.0."]}, "run_times": {"this_property": ["r²SCAN single point with band energies, 13 runs (12 atoms, 240 k-points): from 9 s (bands at 83 k-points) to 25 s (bands at 883 k-points) on 16 vCPUs (AMD EPYC), summing to 4.0 min.", "BoltzTraP2, band interpolation and Boltzmann transport, 4 runs (12 atoms, 8 bands): from 3 s (83 irreducible k-points) to 9 s (1,283 irreducible k-points) on 4 vCPUs (Intel Xeon), summing to 19 s.", "BoltzTraP2, band interpolation and Boltzmann transport (12 atoms, 8 bands, 3,531 irreducible k-points): 46 s on 32 vCPUs (Intel Xeon).", "Together these used 90 vCPU-minutes."]}}